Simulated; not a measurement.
{"formula": "Ca3LaMg4", "space_group": "P4/mmm", "property": "magnetic moments under pressure", "method": {"name": "r²SCAN, from cells of slightly less and more volume with the shape and atoms relaxed, at 0 K", "program": "dft", "known_error": "In our tests of r²SCAN on three strongly magnetic metals, the net moment's fall with pressure was within 12% of the measured one in two of them, but three times too small in YFe₂, and in 29 crystals whose d ln m/d ln V was 1 or more, another meta-GGA found no magnetic order in half, and typically differed by a factor of two in the rest."}, "caution": "The crystal's structure or ground state is in some doubt; see the notes after the results.", "values": {"log_moment_slope_with_log_volume": 1.24, "hydrostatic_bulk_modulus_GPa": 28.0}, "structure": {"cell": {"a": 3.978, "c": 15.931}, "sites": [["Ca", "1a", 0, 0, 0], ["Ca", "2g", 0, 0, 0.2483], ["La", "1b", 0, 0, 0.5], ["Mg", "2h", 0.5, 0.5, 0.1231], ["Mg", "2h", 0.5, 0.5, 0.372]], "relaxed_in": "r²SCAN", "starting_structure": "a calculated one from the Alexandria database"}, "ground_state": {"method": "r²SCAN", "program": "dft", "energy_above_hull_meV_per_atom": 21, "magnetic_order": "ferromagnetic", "kind_of_order_is_decided_in_this_method": false}, "notes_on_the_results": {"notes": ["With 2% less and more volume (steps of 0.02 in ln V), and the shape and atoms relaxed, in the same magnetic order, the pressure changes by +0.58 and −0.54 GPa, which is a bulk modulus of 28.0 GPa. Each 1% of volume changes a by 0.32% and c by 0.35%.", "The integral of the spin density's size, which is 0.06 μB per atom, changes by −2.30% when squeezed and by +2.64% when stretched, so d ln m/d ln V is 1.24. The net moment changes by −0.010 and +0.011 μB per formula unit.", "The remaining notes are on the crystal's structure and ground state.", "The magnetic order is undecided, since the lowest states are too close to rank with confidence. DFT often gives a metal weak moments that the real one lacks, so this one's may not be real."]}, "run_times": {"this_property": ["r²SCAN relaxation in a fixed cell, 7 runs (8 atoms, 392 k-points, spin-polarised): from 22 s (2 steps) to 31 s (4 steps) on 16 vCPUs (AMD EPYC), summing to 3.1 min."]}}